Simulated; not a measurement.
{"series": "Knocking atoms off Cu(100), with half a layer of Cl in fourfold hollows (c(2×2)), along the normal", "what_changes": "the kicked atoms", "about": "These values are gathered from the members' own records, and the series may have further members that aren't given here. A pair of members is compared in the methods that have both. The methods disagree on it if two put it in opposite orders, each by more than any stated margin, and it's otherwise too close to tell if one is within that margin. Signs are counted likewise. A percentage is null where the mean size is within the margin. Agreement between methods doesn't show that they're right.", "quantities": [{"quantity": "the least kick that takes it off, in eV", "methods_and_checks": ["Molecular dynamics in r²SCAN in VASP, on few k-points, with each threshold found to within 3%. Where surfaces are compared, each has one site, chosen for its few bonds to the host, and beside a foreign atom if any is. It needn't be the easiest site. A group's atoms all get the same velocity, and the threshold for a recoil of just one of them could be quite different. A sample was searched again in other functionals. Three thresholds in r²SCAN were checked against electron-beam damage. A threshold's largest part is the energy to free an atom, which was checked by 24 elements' cohesive energies, without zero-point or spin–orbit terms. In r²SCAN those are a mean of 0.36 eV (6%) off, and the differences between elements 0.51 eV (25%), of which 94% have the right sign. The three thresholds meet the marks that were set beforehand, but those differences miss theirs, of 20%, so a comparison between elemental solids is rough."], "members": [{"member": "Cl from atom 64, with 4 bonds to Cu", "note": "Its own record lists doubts.", "r²SCAN": 3.56}, {"member": "Cu from atom 48, with 10 bonds to Cl and Cu", "note": "CuCl₂ leaves.", "r²SCAN": 6.55}, {"member": "CuCl from atom 48, with 12 bonds to Cl and Cu", "note": "It probably has to squeeze past another atom.", "r²SCAN": 6.06}]}, {"quantity": "the frozen removal energy, in eV", "methods_and_checks": ["In VASP, on few k-points. The energy to take the kicked atoms far away with every atom frozen, theirs and the slab's, as single points on the r²SCAN structure. The slab and the free atoms are each neutral, and each the lowest that a few starting spins led to. The other methods start from r²SCAN's electronic states, and only rVV10 has long-range dispersion. Nothing relaxes, so it's more than a desorption energy. It can't be measured."], "members": [{"member": "Cl from atom 64, with 4 bonds to Cu", "note": "Its own record lists doubts.", "r²SCAN": 3.43, "r²SCAN+rVV10": 3.64, "PBEsol": 3.66, "RPBE": 2.72}, {"member": "Cu from atom 48, with 10 bonds to Cl and Cu", "r²SCAN": 4.1, "r²SCAN+rVV10": 4.39, "PBEsol": 4.43, "RPBE": 2.87}, {"member": "CuCl from atom 48, with 12 bonds to Cl and Cu", "r²SCAN": 4.55, "r²SCAN+rVV10": 5.03, "PBEsol": 4.82, "RPBE": 2.75}], "agreement": {"margin": 0.1, "all methods": {"on_each_member's_sign": {"agree": 3, "disagree": 0}, "on_each_pair's_order": {"agree": 1, "disagree": 1, "too_close_to_tell": 1}}, "r²SCAN+rVV10 against r²SCAN": {"on_each_member's_sign": {"agree": 3, "disagree": 0}, "on_each_pair's_order": {"agree": 3, "disagree": 0}, "mean_difference": 0.327, "mean_absolute_difference_as_percent_of_the_mean_size": 8.1, "mean_absolute_difference_in_changes_between_members_as_percent_of_their_mean_size": 24.1}, "PBEsol against r²SCAN": {"on_each_member's_sign": {"agree": 3, "disagree": 0}, "on_each_pair's_order": {"agree": 3, "disagree": 0}, "mean_difference": 0.277, "mean_absolute_difference_as_percent_of_the_mean_size": 6.9, "mean_absolute_difference_in_changes_between_members_as_percent_of_their_mean_size": 8.9}, "RPBE against r²SCAN": {"on_each_member's_sign": {"agree": 3, "disagree": 0}, "on_each_pair's_order": {"agree": 1, "disagree": 1, "too_close_to_tell": 1}, "mean_difference": -1.25, "mean_absolute_difference_as_percent_of_the_mean_size": 31.0, "mean_absolute_difference_in_changes_between_members_as_percent_of_their_mean_size": 97.3}}}]}